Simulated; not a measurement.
{"formula": "YIrAl4", "space_group": "Pmma", "property": "Mössbauer parameters", "of": {"nucleus": "193Ir"}, "method": {"name": "r²SCAN", "program": "dft", "known_error": "These runs use's own PAW data, which differ from the ground state's."}, "notes": ["Spin–orbit coupling is left out, which can move the gradients at and beside Ir. In our tests it moved some heavy elements' by next to nothing, and Bi's in Bi₂Se₃ by over half."], "structure": {"cell": {"a": 7.76, "b": 4.092, "c": 6.841}, "sites": [["Y", "2e", 0.25, 0, 0.3769], ["Ir", "2e", 0.25, 0, 0.8002], ["Al", "2a", 0, 0, 0], ["Al", "2f", 0.25, 0.5, 0.0438], ["Al", "4j", 0.0643, 0.5, 0.6903]], "relaxed_in": "r²SCAN", "starting_structure": "a calculated one from the Alexandria database"}, "values": {"sites": {"Ir": {"isomer_shift_mm_per_s": 0.8, "quadrupole_splitting_mm_per_s": -2.03, "Vzz_1e21_V_per_m2": -13.2, "asymmetry": 0.13, "Vzz_axis": "along b"}}}, "ground_state": {"method": "r²SCAN", "program": "dft", "energy_above_hull_meV_per_atom": 99, "magnetic_order": "none"}, "notes_on_the_results": {"notes": ["The parameters are for atoms at rest. Velocities are for the γ ray of 73 keV. The splitting has the sign of eQVzz, for the ground level's tabulated quadrupole moment Q of +751 mb (Stone, IAEA, INDC(NDS)-0833, 2021).", "By Löwdin's projections in the DFT code, Ir's d orbitals hold 8.20 electrons, and dxy + dx²−y² − (dxz + dyz)/2 − dz² is +0.01, with z along the axis of Vzz. These counts move charge from anions to cations, so they compare only between sites with like neighbours, and to about 0.03 electron. A positive imbalance makes Vzz more positive, but uneven p orbitals, which aren't counted, often outweigh it.", "The isomer shift is against Ir metal, from the density at the nucleus by a straight line that is fitted to the measured shifts of 7 sites. So few sites make the known error itself unsure, and five of them are complex ions, which we calculated in salts of our own choice."]}, "run_times": {"this_property": ["r²SCAN single point with electric field gradients (12 atoms, 896 k-points): 38 s on 4 vCPUs (Intel Xeon).", "r²SCAN single point with electric field gradients on a coarser k-mesh as a check (12 atoms, 420 k-points): 58 s on 4 vCPUs (Intel Xeon).", "r²SCAN single point (12 atoms, 420 k-points): 10 s on 16 vCPUs (Intel Xeon).", "Together these used 9.1 vCPU-minutes."]}}